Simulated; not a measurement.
{"formula": "Ti3O5(OH)2", "space_group": "C2/m", "property": "Bader charges", "method": {"name": "r²SCAN+rVV10, with Bader's analysis of the density", "program": "our DFT code", "known_error": "In our tests on over 100 crystals, our DFT code's and VASP's mean charges of an element differed by 0.01 e in the median, and by about 0.3 e at most, in perchlorates, where our DFT code's match a calculation with all the electrons."}, "notes": ["Sites are numbered by element in the order of the structure's list, and are given only where an element's atoms differ by 0.05 e or more.", "A Bader charge is not an oxidation state: in a salt it's usually smaller, and in an alloy it also counts how the atoms share the space.", "Our own script averages the atoms' charges, and gives any maximum of the density on a bond between two like atoms of a non-metal or metalloid to those atoms.", "The remaining notes are on the crystal's structure and ground state.", "In a wide-gap oxide of Ti, V, Nb, Ta, Mo or W, the gap in r²SCAN+rVV10 is typically 0 to 15% below the measured edge of absorption, by our tests."], "values": {"mean_charges_e": {"Ti": 2.34, "O": -1.18, "H": 0.63}, "charges_of_unlike_sites_e": {"O1": -1.12, "O2": -1.24, "O3": -1.13, "O4": -1.08, "O5": -1.27, "O6": -1.25, "O7": -1.19}, "mean_basin_volumes_Å3": {"Ti": 7.1, "O": 15.2, "H": 2.0}}, "structure": {"cell": {"a": 15.793, "b": 3.724, "c": 9.412, "beta": 98.29}, "sites": [["Ti", "4i", 0.1229, 0, 0.349], ["Ti", "4i", 0.1736, 0, 0.0172], ["Ti", "4i", 0.2286, 0, 0.7162], ["O", "4i", 0.0131, 0, 0.3581], ["O", "4i", 0.0779, 0, 0.1165], ["O", "4i", 0.133, 0, 0.8322], ["O", "4i", 0.1695, 0, 0.545], ["O", "4i", 0.2393, 0, 0.244], ["O", "4i", 0.2936, 0, 0.9545], ["O", "4i", 0.3467, 0, 0.6699], ["H", "4i", 0.0163, 0, 0.104], ["H", "4i", 0.044, 0, 0.6983]], "relaxed_in": "r²SCAN+rVV10", "starting_structure": "a calculated one from the Materials Project"}, "ground_state": {"method": "r²SCAN+rVV10", "program": "our DFT code", "energy_above_hull_meV_per_atom": 89, "magnetic_order": "none"}, "notes_on_the_results": {"notes": ["The basins leave out 4% of the cell, where the density is under 0.001 electrons per bohr³.", "The remaining notes are on the crystal's structure and ground state.", "Another structure of this formula, one from the Materials Project in space group Cm, lies 38 meV per atom below the crystal."]}, "run_times": {"this_property": ["Our DFT code, r²SCAN+rVV10 single point with Bader charges (24 atoms, 144 k-points): 15 s on 16 vCPUs (AMD EPYC)."]}}